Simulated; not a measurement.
{"formula": "SrScGa2Al2", "space_group": "P-3m1", "property": "orbital make-up of the electronic states", "method": {"name": "r²SCAN, with Löwdin's projections of the states", "program": "our DFT code", "known_error": "In our tests on 61 crystals, our DFT code and VASP agreed within 0.05 eV on a centre and 1 point on a share nine times in ten, but another choice of orbitals often changes a share by 10 to 60% of itself, and typically moves a centre by 0.1 eV, or by 0.3 for an early metal's d and 0.7 for a metal's p."}, "notes": ["Our DFT code projects the states on free atoms' orbitals, made orthogonal by Löwdin's method, and our own script averages over energy, so counts and shares are approximate.", "A shell's centre is the mean energy of the middle 80% of its filled states, over all its element's atoms, and its marks are the means around their 10% and 90% points. Its count includes its share of the bonds, so a formally empty shell has one too.", "Energies are from the Fermi level, and states are counted down to −17 eV. A shell may have gaps between its marks, so its centre is a mean and needn't be a level. Weight in a distant band can pull a mark far out, and the centre too.", "Densities of states are of both spins, and are converged to about 5%, except beside narrow peaks and in dips. Those at the Fermi level are averaged over about 0.1 eV, so beside a steep edge they take in its tail.", "The rest of the states lies in shells that aren't named, such as most elements' outer s, or in no orbital, as between the atoms. Most metals' empty p shells aren't projected on, so their neighbours' counts and shares take in part of that weight.", "The empty d shell of Sr is projected on for the shares, and not for the counts.", "The d shells of Sr and Sc are wide enough to take in part of the neighbours' states, so their weight in the filled states and at the Fermi level can be too high."], "structure": {"cell": {"a": 4.379, "c": 7.879}, "sites": [["Sr", "1a", 0, 0, 0], ["Sc", "1b", 0, 0, 0.5], ["Ga", "2d", "1/3", "2/3", 0.2921], ["Al", "2d", "1/3", "2/3", 0.6978]], "relaxed_in": "r²SCAN", "starting_structure": "a calculated one from the Alexandria database"}, "values": {"filled_shells": {"Sc 3d": {"electrons_per_atom": 1.9, "centre_eV": -2.11, "lower_mark_eV": -6.0, "upper_mark_eV": -0.3}, "Ga 4s": {"electrons_per_atom": 1.1, "centre_eV": -7.17, "lower_mark_eV": -9.1, "upper_mark_eV": -3.2}, "Ga 4p": {"electrons_per_atom": 2.6, "centre_eV": -2.9, "lower_mark_eV": -6.3, "upper_mark_eV": -0.7}, "Al 3p": {"electrons_per_atom": 2.3, "centre_eV": -3.26, "lower_mark_eV": -7.8, "upper_mark_eV": -0.7}}, "states_at_the_fermi_level_per_eV_per_atom": 0.52, "mean_states_per_eV_per_atom_in_ranges_from_the_fermi_level": {"−1.5 to 0 eV": 0.38, "−0.3 to 0 eV": 0.48, "0 to 0.3 eV": 0.58, "0 to 1.5 eV": 0.57}, "shares_at_the_fermi_level_percent": {"Sc 3d": 28, "Sr 4d": 25, "Al 3p": 21, "Ga 4p": 16, "Ga 4s": 2, "the rest": 7}, "states_at_the_fermi_level_per_eV_per_atom_of_its_element": {"Sr 4d": 0.78, "Sc 3d": 0.86, "Ga 4s": 0.029, "Ga 4p": 0.25, "Al 3p": 0.33}}, "ground_state": {"method": "r²SCAN", "program": "our DFT code", "energy_above_hull_meV_per_atom": 101, "magnetic_order": "none"}, "notes_on_the_results": {"notes": ["Within 1.5 eV of the Fermi level the density of states, per eV and atom and averaged over about 0.1 eV, is highest (0.84) at +0.45 eV. It stays above half of that from −0.33 to +0.68 eV. Within 1.5 eV of the Fermi level it is lowest (0.29) at −1.35 eV."]}, "run_times": {"this_property": ["Our DFT code, r²SCAN single point with density of states, 2 runs (6 atoms, 405 k-points, 2,601-point k-mesh for the density of states): 6 to 9 s each on 16 vCPUs (AMD EPYC).", "Of these, the runs added for the analysis of the shells (methods run: r²SCAN) used 96 vCPU-seconds.", "Of these, the runs added for the analysis of the Fermi level (methods run: r²SCAN) used 2.4 vCPU-minutes.", "A calculation may also rest on runs that weren't added for it."]}}